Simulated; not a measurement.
{"formula": "Hf2CrIr", "space_group": "P4/mmm", "property": "magnetic ground state among collinear orders", "method": {"name": "r²SCAN", "program": "dft", "known_error": "On metals of V to Ni other than oxides and halides in our tests, it told rightly whether a magnet has a net moment or is an antiferromagnet in 82 of 96, made strong magnets' net moments 14% too large on average, and gave moments to 13 of 22 that have no magnetic order. Its competing phases and elements may have used any of our builds. Put on one zero, their energies agreed within 0.13 meV per atom in nine of ten, but about one magnetic run in fifty ended in another state."}, "notes": ["The moments are spins alone, and a site's is that within a sphere whose radius is about 0.4 of its atom's shortest bond.", "The values with spin–orbit coupling rest on a further run, with no atom moved and the spins started along c. All the others leave it out.", "Moments that are too large can reverse the polarisation's sign, as they do in iron.", "r²SCAN puts the magnetic metals Cr, Fe and Co too low in energy beside many of their compounds, so one that has been made can seem unstable, most of all where that element is among its competing phases.", "In our tests r²SCAN made most magnetic metals' net moments too large, a few by over half. A weak moment can be several times too large, and even a large one may not be real."], "caution": "Some of these results are doubtful; see the notes after them.", "structure": {"cell": {"a": 4.587, "c": 3.225}, "sites": [["Hf", "2e", 0, 0.5, 0.5], ["Cr", "1a", 0, 0, 0], ["Ir", "1c", 0.5, 0.5, 0]], "relaxed_in": "r²SCAN", "starting_structure": "a calculated one from the Alexandria database"}, "values": {"magnetic_order": "ferromagnetic", "kind_of_order_is_decided_in_this_method": true, "net_moment_μB_per_formula_unit": 1.09, "magnetisation_T": 0.19, "site_moments_μB": {"Hf": -0.15, "Cr": 1.49, "Ir": 0.05}, "spin_polarisation_at_fermi_level_percent": -62, "with_spin_orbit": {"sizes_of_spin_moments_μB": {"Cr": 1.48}, "net_spin_moment_μB_per_formula_unit": 1.08}, "without_it_on_the_same_k_points": {"sizes_of_spin_moments_μB": {"Cr": 1.49}, "net_spin_moment_μB_per_formula_unit": 1.08}, "list_of_orders": [{"order": "parallel spins", "energy_meV_per_magnetic_atom": 0}, {"order": "spins opposed in none of the Cr–Cr pairs at 3.22 Å and 1/4 at 4.59 Å", "energy_meV_per_magnetic_atom": 24}, {"order": "spins opposed in none of the Cr–Cr pairs at 3.22 Å and half at 4.59 Å", "energy_meV_per_magnetic_atom": 47}, {"order": "spins opposed in none of the Cr–Cr pairs at 3.22 Å and all at 4.59 Å", "energy_meV_per_magnetic_atom": 49}, {"order": "spins opposed in all of the Cr–Cr pairs at 3.22 Å and all at 4.59 Å", "energy_meV_per_magnetic_atom": 142}]}, "ground_state": {"method": "r²SCAN", "program": "dft", "energy_above_hull_meV_per_atom": 121}, "notes_on_the_results": {"notes": ["By their coarse meshes of k-points, the list's energies can be several meV off.", "The polarisation is averaged over about 0.1 eV, and is negative since it favours the minority spin.", "This is the lowest state found from 15 collinear starts. The list's distances and energies, per Cr, are from rougher runs with fewer k-points, on the structure relaxed from parallel spins. With the two compared states relaxed and with the full k-points, the best other state of short period (spins opposed in none of the pairs at 3.22 Å and half at 4.59 Å) lies 49 meV per Cr higher. An order that turns over less often, as with two layers up and two down, or unevenly, as with one spin in four, lies closer to parallel spins, at +25 meV per Cr with the full k-points, but isn't counted as the best other state. The list leaves out further states, from +60 up."]}}